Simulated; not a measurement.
{"formula": "CePt4B", "space_group": "P6/mmm", "property": "magnetic moments under pressure", "method": {"name": "r²SCAN, from cells of slightly less and more volume with the shape and atoms relaxed, at 0 K", "program": "dft", "known_error": "In our tests of r²SCAN on three strongly magnetic metals, the net moment's fall with pressure was within 12% of the measured one in two of them, but three times too small in YFe₂, and in 29 crystals whose d ln m/d ln V was 1 or more, another meta-GGA found no magnetic order in half, and typically differed by a factor of two in the rest."}, "notes": ["The values leave out spin–orbit coupling.", "The remaining notes are on the crystal's structure and ground state.", "r²SCAN leaves the 4f electron of trivalent Ce at the Fermi level, which can make an insulator a metal. A partly filled 4f shell has several states in r²SCAN, and a calculation can end in one that is up to 0.1 eV per atom above the lowest.", "r²SCAN can give a metal moments that are too large, or that the real one lacks, and can choose the wrong order."], "caution": "Some of these results are doubtful; see the notes after them.", "values": {"log_moment_slope_with_log_volume": null, "hydrostatic_bulk_modulus_GPa": null}, "structure": {"cell": {"a": 5.464, "c": 7.665}, "sites": [["Ce", "1a", 0, 0, 0], ["Ce", "1b", 0, 0, 0.5], ["Pt", "2c", "1/3", "2/3", 0], ["Pt", "6i", 0.5, 0, 0.3], ["B", "2d", "1/3", "2/3", 0.5]], "relaxed_in": "r²SCAN", "starting_structure": "a calculated one from the Materials Project"}, "ground_state": {"method": "r²SCAN", "program": "dft", "energy_above_hull_meV_per_atom": 19, "magnetic_order": "ferromagnetic", "kind_of_order_is_decided_in_this_method": false}, "notes_on_the_results": {"notes": ["Under pressure the energy jumps in a strained cell, as it does where the electrons end in another state, so the numbers that follow may be far off, and don't count as results. With 2% less and more volume (steps of 0.02 in ln V), and the shape and atoms relaxed, in the same magnetic order, the pressure changes by +3.85 and −3.56 GPa, which is a bulk modulus of 185 GPa. Each 1% of volume changes a by 0.36% and c by 0.28%. The integral of the spin density's size, which is 0.18 μB per atom, changes by −3.26% when squeezed and by +0.29% when stretched. Those make no single slope, as where the spin state changes. The squeezed side alone gives a d ln m/d ln V of 1.63 and the stretched side 0.14, and neither counts as a result.", "Its elastic constants didn't settle whether the structure is mechanically stable, and these results are for it with its symmetry kept.", "The remaining notes are on the crystal's structure and ground state.", "The magnetic order is undecided, since the lowest states are too close to rank with confidence.", "A further run with spin–orbit coupling ended with markedly other moments than the ground state's, which may or may not be the coupling's doing."]}, "run_times": {"this_property": ["r²SCAN relaxation in a fixed cell, 8 runs (24 atoms, 224 k-points, spin-polarised): from 6.2 min (3 steps) to 9.3 min (4 steps) on 16 vCPUs (AMD EPYC), summing to 68 min."]}}